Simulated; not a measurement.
{"stack_from_the_bottom_up": "Cu(111) | Mo(110), with about 25% of the two first planes' atoms exchanged", "subject": "The electrical resistance and the adhesion of a join of two conductors whose first planes are mixed, as at the floor of a via in a chip's wiring.", "series": ["Joins of Cu(111) and Mo(110) (what changes is the share of the two first planes' atoms that have changed places)"], "method": {"structure": "Plane-wave PAW r²SCAN in our DFT code, at 0 K, with a smooth cutoff centred on 450 eV and no spin–orbit coupling. The slab has 90 atoms and 56 Å², with vacuum beyond it and a dipole correction. Its crystals share one plane lattice, at which each bulk was relaxed along the normal. Each lead's outer planes keep that bulk's spacing, and the upper ones move as one block. The rest was relaxed with 14 k-points in the plane and 0.2 eV of Gaussian smearing, without spin.", "search": "The learned potentials PET-MAD-XS and PET-MAD proposed forms, in 360 relaxations and short anneals. Those varied each crystal's translation and twin, and the number of each lead's atoms at its face (by whole formula units), which come from or go to its bulk. 2 of 2 independent searches ended within 0.01 J/m² of PET-MAD's lowest. r²SCAN relaxed 4 forms, and in the lowest 2 pairs of atoms were exchanged at random between the two first planes, of 10 and 8 atoms. That was done three times, and the lowest after relaxation is given. The mixing is imposed, and needn't be stable. The faces, their orientation and the repeat were chosen.", "resistance": "Landauer transmission at zero bias between two semi-infinite perfect crystals, from plane-wave PAW DFT in our DFT code, in r²SCAN, PBEsol and LAK (the meta-GGA of Lebeda, Aschebrock and Kümmel), all on one structure. The junction's potential comes from a slab of 180 atoms, with about 15 Å or more of each crystal, k-points that span 38 Å or more, a Gaussian smearing of 0.1 eV and no search for lower electronic states. Each crystal's potential comes from a bulk run of its own. The plane waves fade out smoothly around 450 eV in r²SCAN, 360 eV in PBEsol and 570 eV in LAK. The conductance per area, G, is averaged over the electrons' energies at 300 K, with the atoms at rest, and is summed over 90 inequivalent k-points in r²SCAN, on a fixed mesh of 22×8. With G₁ and G₂ the perfect crystals' ballistic conductances, the specific resistance is 1/G − (1/G₁ + 1/G₂)/2, a formula that takes the arriving electrons' directions to be randomised. 1 fΩ m² is 10⁻¹⁵ Ω m².", "adhesion": "The work of adhesion parts two materials. A bare lead is left with a perfect, pure face, for which any atoms come from or go to its bulk. So it includes the energy of unmixing. Each half keeps the stack's plane lattice, and was shaken and relaxed by r²SCAN, with no search for reconstructions. The energies are single points with 32 k-points and 0.15 eV of smearing, extrapolated to none, each with a search for lower electronic states, which tries other magnetic orders in r²SCAN only. PBEsol and RPBE use r²SCAN's structures, scaled evenly to their own mean volume of the two leads."}, "checks_and_errors": {"resistance": "This method missed its lab check. On sharp joins of 27 pairs of elemental metals, the main method differed from the resistances measured in cold, mostly sputtered multilayers by a factor of 1.8 on average, with 16 too high, and several off by over threefold. A magnet counted by a quarter of the sum of its two spins' resistances. Without the 4 pairs that mix most in those samples the mean factor was 1.6. Where two pairs' measurements differ by over 75%, it ordered them rightly 83% of the time. Through a layer of h-BN it was many orders of magnitude under the one measurement, whose transferred sheet may not have been in clean contact. We found no usable measurement for a conducting liner, a residue or a compound's join. As a second code, SIESTA with TBtrans repeated 88 of our smaller junctions in PBEsol, on the same structures and by the same formula. Of those, 53 had a liner or residue, and 81 were drawn at random. It gave no result on 2 more. It hadn't finished 2 more. Our DFT code's whole resistance differed from SIESTA's by a median 1.9%, and by at most 17%.", "adhesion": "Works of adhesion missed our lab check, on 12 similar pairs, nearly all with Cu. Clean cells at 0 K differed from the measurements, most of which were made hot, by 99% of their size on average (10 too high).", "our_tests_of_these_stacks": "In 12 stacks, longer leads with refined k-points moved the resistance by under 4%, but by 9% through graphene. In eight, denser k-points moved the work by under 1%. The other samples show how much the arrangement matters.", "limits": "Each arrangement is one small periodic patch. A small repeat has no widely spaced misfit dislocations, and fixes the crystals' orientation and strain."}, "layers_in_r²SCAN": {"lower Cu": {"crystal": "fcc", "surface_cells": 10, "principal_strains_in_the_plane_percent": [0.9, -0.2], "strain_along_the_normal_percent": -0.3}, "upper Mo": {"crystal": "bcc", "surface_cells": 8, "principal_strains_in_the_plane_percent": [0.2, -0.9], "strain_along_the_normal_percent": 0.4, "least_angle_between_its_closest_rows_and_those_of_the_crystal_below_deg": 6}, "atoms_added_to_the_lower_and_the_upper_lead's_perfect_face": [0, 0]}, "resistance": {"by_method": {"r²SCAN": {"specific_resistance_fOhm_m2": 1.05, "conductance_per_fOhm_m2": 0.5189, "perfect_crystal's_ballistic_conductance_per_fOhm_m2": {"lower Cu": 1.11, "upper Mo": 1.16}, "percent_of_channels_reflected": {"lower Cu": 53.3, "upper Mo": 55.4}, "percent_that_must_reflect_for_want_of_a_channel_at_the_same_wavevector_of_this_cell": {"lower Cu": 17.0, "upper Mo": 21.0}, "change_in_the_resistance_on_every_other_k_point_percent": -1.4}, "PBEsol": {"specific_resistance_fOhm_m2": 1.01, "conductance_per_fOhm_m2": 0.5326, "perfect_crystal's_ballistic_conductance_per_fOhm_m2": {"lower Cu": 1.11, "upper Mo": 1.2}, "percent_of_channels_reflected": {"lower Cu": 52.0, "upper Mo": 55.7}, "percent_that_must_reflect_for_want_of_a_channel_at_the_same_wavevector_of_this_cell": {"lower Cu": 15.0, "upper Mo": 21.0}, "change_in_the_resistance_on_every_other_k_point_percent": -1.0}, "LAK": {"specific_resistance_fOhm_m2": 1.09, "conductance_per_fOhm_m2": 0.5023, "perfect_crystal's_ballistic_conductance_per_fOhm_m2": 1.11, "percent_of_channels_reflected": 54.9, "percent_that_must_reflect_for_want_of_a_channel_at_the_same_wavevector_of_this_cell": 20.0, "change_in_the_resistance_on_every_other_k_point_percent": 0.0}}, "range_across_methods_as_percent_of_their_mean": 7.7, "what_it_adds_to_a_via_of_10_by_10_nm_in_r²SCAN_ohm": 10.5, "specific_resistance_if_the_join_scattered_every_electron_at_random_from_r²SCAN's_leads_fOhm_m2": 0.88}, "adhesion": {"lower Cu | upper Mo": {"work_of_adhesion_J_m2": {"r²SCAN": 3.02, "PBEsol": 3.25, "RPBE": 2.35}, "work_functions_of_the_parted_faces_in_r²SCAN_eV": {"lower half": 4.84, "upper half": 4.54}}}, "other_samples": [{"r²SCAN_energy_over_the_given_form_J_m2": 0.052, "r²SCAN_specific_resistance_fOhm_m2": 1.23}, {"r²SCAN_energy_over_the_given_form_J_m2": 0.088, "r²SCAN_specific_resistance_fOhm_m2": 1.12}], "bonds_and_charges_in_r²SCAN": {"lower Cu | upper Mo": {"pairs_of_the_two_materials": {"Cu-Mo": {"shortest_A": 2.46, "within_3.32_A": {"per_nm2": 86.1, "mean_A": 2.79}}}, "atoms_at_the_interface": {"lower Cu": {"Cu": {"atoms": 10, "mean_bader_charge_e": -0.17}}, "upper Mo": {"Mo": {"atoms": 8, "mean_bader_charge_e": 0.19}}}}, "the leads' deeper relaxed planes": {"lower Cu": {"Cu": {"atoms": 20, "mean_bader_charge_e": -0.01}}, "upper Mo": {"Mo": {"atoms": 16, "mean_bader_charge_e": 0.03}}}, "net_bader_charge_e_per_nm2": {"lower Cu": -3.5, "upper Mo": 3.5}}, "structure": {"about": "The relaxed slab. Its first 20 atoms and its next 16 are perfect crystal, which the lower and the upper lead continue.", "cell_A": [[4.4176, 0.0, 0.0], [0.0, 12.6225, 0.0], [0.0, 0.0, 33.0]], "atoms_A": [["Cu", 2.995, 5.049, 8.559], ["Cu", 0.786, 6.311, 8.559], ["Cu", 2.995, 7.573, 8.559], ["Cu", 0.786, 8.836, 8.559], ["Cu", 2.995, 10.098, 8.559], ["Cu", 0.786, 11.36, 8.559], ["Cu", 2.995, 0.0, 8.559], ["Cu", 0.786, 1.262, 8.559], ["Cu", 2.995, 2.524, 8.559], ["Cu", 0.786, 3.787, 8.559], ["Cu", 3.743, 6.311, 6.5], ["Cu", 1.535, 7.573, 6.5], ["Cu", 3.743, 8.836, 6.5], ["Cu", 1.535, 10.098, 6.5], ["Cu", 3.743, 11.36, 6.5], ["Cu", 1.535, 0.0, 6.5], ["Cu", 3.743, 1.262, 6.5], ["Cu", 1.535, 2.524, 6.5], ["Cu", 3.743, 3.787, 6.5], ["Cu", 1.535, 5.049, 6.5], ["Mo", 4.091, 2.311, 23.695], ["Mo", 1.882, 3.888, 23.695], ["Mo", 4.091, 5.466, 23.695], ["Mo", 1.882, 7.044, 23.695], ["Mo", 4.091, 8.622, 23.695], ["Mo", 1.882, 10.2, 23.695], ["Mo", 4.091, 11.778, 23.695], ["Mo", 1.882, 0.733, 23.695], ["Mo", 4.091, 0.733, 25.931], ["Mo", 1.882, 2.311, 25.931], ["Mo", 4.091, 3.888, 25.931], ["Mo", 1.882, 5.466, 25.931], ["Mo", 4.091, 7.044, 25.931], ["Mo", 1.882, 8.622, 25.931], ["Mo", 4.091, 10.2, 25.931], ["Mo", 1.882, 11.778, 25.931], ["Cu", 2.907, 0.0, 14.835], ["Cu", 0.846, 1.225, 14.701], ["Cu", 3.157, 2.426, 14.747], ["Cu", 0.922, 3.676, 14.751], ["Cu", 1.955, 11.688, 17.048], ["Cu", 0.736, 6.286, 14.605], ["Cu", 4.166, 10.26, 17.041], ["Cu", 0.572, 8.936, 14.83], ["Cu", 2.795, 10.185, 14.918], ["Cu", 0.632, 11.419, 14.925], ["Cu", 1.566, 2.498, 12.663], ["Cu", 3.763, 3.75, 12.646], ["Cu", 1.515, 5.032, 12.642], ["Cu", 3.676, 6.323, 12.594], ["Cu", 1.437, 7.607, 12.635], ["Cu", 3.667, 8.863, 12.697], ["Cu", 1.48, 10.104, 12.766], ["Cu", 3.703, 11.342, 12.766], ["Cu", 1.512, 12.577, 12.682], ["Cu", 3.743, 1.211, 12.67], ["Cu", 2.257, 3.779, 10.606], ["Cu", 0.035, 5.041, 10.591], ["Cu", 2.224, 6.315, 10.591], ["Cu", 0.02, 7.586, 10.586], ["Cu", 2.242, 8.842, 10.622], ["Cu", 0.055, 10.102, 10.641], ["Cu", 2.269, 11.341, 10.637], ["Cu", 0.05, 12.596, 10.621], ["Cu", 2.261, 1.241, 10.612], ["Cu", 0.058, 2.499, 10.608], ["Mo", 4.154, 7.132, 17.0], ["Mo", 1.93, 8.695, 17.106], ["Mo", 2.836, 7.548, 14.873], ["Mo", 3.065, 5.0, 14.873], ["Mo", 4.115, 0.765, 17.063], ["Mo", 1.865, 2.235, 16.989], ["Mo", 4.052, 3.848, 17.067], ["Mo", 1.844, 5.482, 17.011], ["Mo", 4.076, 5.477, 19.236], ["Mo", 1.905, 7.052, 19.223], ["Mo", 4.098, 8.65, 19.261], ["Mo", 1.892, 10.188, 19.225], ["Mo", 4.102, 11.807, 19.186], ["Mo", 1.884, 0.719, 19.227], ["Mo", 4.085, 2.306, 19.205], ["Mo", 1.876, 3.87, 19.243], ["Mo", 4.088, 3.888, 21.463], ["Mo", 1.88, 5.469, 21.464], ["Mo", 4.097, 7.046, 21.463], ["Mo", 1.885, 8.622, 21.467], ["Mo", 4.098, 10.205, 21.456], ["Mo", 1.889, 11.769, 21.442], ["Mo", 4.092, 0.729, 21.452], ["Mo", 1.88, 2.31, 21.456]]}, "run_times": ["r²SCAN relaxation of a bulk crystal, in our DFT code, 2 runs (1 atoms): 4 to 5 s each on 8 vCPUs (AMD EPYC).", "r²SCAN relaxation of the bulk crystals on their common plane lattice, in our DFT code (1 atoms): 47 s on 8 vCPUs (AMD EPYC).", "search for the stack's forms with the learned potentials PET-MAD-XS and PET-MAD, 2 runs (90 atoms): 301 to 351 s each on 16 vCPUs (AMD EPYC, Intel Xeon).", "r²SCAN relaxation of the stack, in our DFT code, 3 runs (89 to 90 atoms): 217 to 308 s each on 16 vCPUs (AMD EPYC).", "r²SCAN relaxation of the stack, in our DFT code, 4 runs (88 to 90 atoms): 17 to 25 s each on one H200.", "r²SCAN single point of a strained bulk crystal, in our DFT code (1 atoms): 62 s on 8 vCPUs (AMD EPYC).", "r²SCAN single point, in our DFT code, 5 runs (40 to 90 atoms): 27 to 58 s each on one H200.", "r²SCAN relaxation of one of the parted halves, in our DFT code (50 atoms): 52 s on 16 vCPUs (AMD EPYC).", "PBEsol relaxation of a bulk crystal, in our DFT code, 2 runs (1 atoms): 5 to 6 s each on 8 vCPUs (AMD EPYC).", "PBEsol single point, in our DFT code, 3 runs (40 to 90 atoms): 14 to 26 s each on one H200.", "RPBE relaxation of a bulk crystal, in our DFT code, 2 runs (1 atoms): 5 to 6 s each on 8 vCPUs (AMD EPYC).", "RPBE single point, in our DFT code, 3 runs (40 to 90 atoms): 15 to 29 s each on one H200.", "r²SCAN relaxation of one of the parted halves, in our DFT code (40 atoms): 9 s on one H200.", "r²SCAN transmission in our DFT code, 3 runs (180 atoms): 83 to 87 s each on one H200.", "PBEsol transmission in our DFT code (180 atoms): 78 s on one H200.", "LAK transmission in our DFT code (180 atoms): 100 s on one H200."]}